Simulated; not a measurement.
{"formula": "CsHSO4", "space_group": "P2_1/c", "property": "refractive index and optical absorption", "method": {"name": "r²SCAN by independent particles, moved to HSE06's gap, without excitons, local fields, phonons or spin–orbit coupling", "program": "dft", "known_error": "In our tests on 54 crystals with direct gaps over 1.2 eV, it missed the refractive index measured below the gap by 3% on average, while Abbe numbers were about a quarter too high, and absorption near the edge was often only half the measured."}, "notes": ["The onsets share the error of HSE06's gap. In our tests on 19 crystals other than halides to which it gave over 6 eV, HSE06 missed the measured gap, mostly an edge of absorption, by 0.65 eV on average, and was usually too narrow.", "The remaining notes are on the crystal's structure and ground state.", "The gap in r²SCAN is typically 20 to 30% too narrow, by our tests."], "structure": {"cell": {"a": 8.188, "b": 5.8, "c": 11.077, "beta": 119.08}, "sites": [["Cs", "4e", 0.2144, 0.2416, 0.3466], ["H", "4e", 0.4664, 0.5096, 0.7169], ["S", "4e", 0.2556, 0.7336, 0.1022], ["O", "4e", 0.1076, 0.7376, 0.9604], ["O", "4e", 0.1972, 0.746, 0.2068], ["O", "4e", 0.3716, 0.539, 0.6167], ["O", "4e", 0.3871, 0.5402, 0.1291]], "relaxed_in": "r²SCAN", "starting_structure": "a calculated one from the Materials Project"}, "values": {"refractive_index_at_long_wavelengths": 1.54, "electronic_permittivity": 2.37, "refractive_index_at_589_nm": 1.55, "refractive_index_at_589_nm_by_polarisation": {"along b": 1.53, "at 9° from a": 1.54, "nearly perpendicular to the ab plane": 1.58}, "birefringence_at_long_wavelengths": 0.043, "birefringence_at_589_nm": 0.044, "abbe_number": 81, "onset_of_direct_absorption_at_1_per_μm_eV": 8.81, "onset_above_band_gap_eV": 1.37, "onset_of_direct_absorption_at_10_per_μm_eV": 9.34, "direct_absorption_at_589_nm_per_μm": 0, "efficiency_of_an_ideal_solar_cell_0.5_μm_thick_by_direct_absorption_percent": 0.0}, "ground_state": {"method": "r²SCAN", "program": "dft", "energy_above_hull_meV_per_atom": 0, "magnetic_order": "none"}, "notes_on_the_results": {"notes": ["Every transition is moved up by 1.10 eV, which makes the least direct gap 7.45 eV, as in HSE06. That is also its band gap.", "The transition across r²SCAN's least direct gap, at Γ, is forbidden or nearly so: its Kane energy 2|p|²/m is under 0.01 eV. The first transition at that point whose mean Kane energy is 1 eV or more lies 1.81 eV higher.", "Direct absorption that is under 1 per μm, but can still matter in a thick piece, begins at the least direct gap of 7.45 eV.", "Some polarisation reaches 1 per μm at 8.68 eV, and at 8.91 eV all of them do, a spread of 0.23 eV. The first polarisation lies nearly perpendicular to the ab plane and the last along b, 90° apart.", "Up to 14 eV, the mean ε₂, smoothed by 0.1 eV, has a peak of 2.7 at 11.4 eV."]}, "run_times": {"this_property": ["HSE06 single point with band energies (28 atoms, 12 k-points, bands at 7 k-points): 20 s on 16 vCPUs (AMD EPYC).", "r²SCAN single point with independent-particle optics (28 atoms, 36 k-points, 18-point k-mesh for the optics, 180 bands, k·p interpolation between the k-points): 76 s on 4 vCPUs (AMD EPYC).", "r²SCAN single point with independent-particle optics (28 atoms, 36 k-points, 1 k-point for the optics, 63 empty bands): 39 s on 4 vCPUs (AMD EPYC).", "Together these used 13 vCPU-minutes."]}}